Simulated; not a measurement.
{"formula": "Au2GeBi", "space_group": "R-3m", "property": "electric field gradients and quadrupole couplings", "method": {"name": "r²SCAN", "program": "dft", "known_error": "These runs use's own PAW data, which differ from the ground state's."}, "notes": ["Spin–orbit coupling is left out, which can move the gradients at and beside Au and Bi. In our tests it moved some heavy elements' by next to nothing, and Bi's in Bi₂Se₃ by over half."], "caution": "Some of these results are doubtful; see the notes after them.", "values": {"sites": {"Au": {"Vzz_1e21_V_per_m2": 1.65, "asymmetry": 0.0, "isotope": "197Au", "quadrupole_coupling_size_MHz": 21.8, "highest_NQR_line_MHz": 10.9}, "Ge": {"Vzz_1e21_V_per_m2": 5.05, "asymmetry": 0.0, "isotope": "73Ge", "quadrupole_coupling_size_MHz": 23.9, "highest_NQR_line_MHz": 3.99}, "Bi": {"Vzz_1e21_V_per_m2": -4.88, "asymmetry": 0.0, "Vzz_axis": "along c", "isotope": "209Bi", "quadrupole_coupling_size_MHz": 49.7, "highest_NQR_line_MHz": 8.29}}}, "structure": {"cell": {"a": 4.034, "c": 18.818}, "sites": [["Au", "6c", 0, 0, 0.2649], ["Ge", "3a", 0, 0, 0], ["Bi", "3b", 0, 0, 0.5]], "relaxed_in": "r²SCAN", "starting_structure": "a calculated one from the Alexandria database"}, "ground_state": {"method": "r²SCAN", "program": "dft", "energy_above_hull_meV_per_atom": 78, "magnetic_order": "none"}, "notes_on_the_results": {"notes": ["The gradients are for atoms at rest. Vzz is the tensor's principal value of largest size. A coupling is the size of eQVzz/h, for the isotope's tabulated quadrupole moment Q (Stone, IAEA, INDC(NDS)-0833, 2021, and for Bi arXiv:2503.19488).", "At Bi, a coarser mesh of k-points changes the gradient by 6%.", "By Löwdin's projections in the DFT code, Bi's p orbital along the axis of Vzz holds 1.05 electrons, and the two across it 1.04 each on average. These counts move charge from anions to cations, so they compare only between sites with like neighbours, and to about 0.03 electron. In our tests an imbalance of under 0.2 electron followed the gradient poorly.", "The gradient at Au is less sure than the known error says. Those of linear gold(I) were 11 to 38% too small, and those of square-planar gold(III) up to 1.9 mm/s off, most of all where the measured one is near zero.", "At Au and Ge, a coarser mesh of k-points may change the gradient by up to a quarter, or by 0.04 × 10²¹ V/m² where it is small."]}, "run_times": {"this_property": ["r²SCAN single point with electric field gradients (4 atoms, 12,544 k-points): 70 s on 4 vCPUs (Intel Xeon).", "r²SCAN single point with electric field gradients on a coarser k-mesh as a check (4 atoms, 5,324 k-points): 23 s on 4 vCPUs (Intel Xeon).", "r²SCAN single point (4 atoms, 2,560 k-points): 23 s on 4 vCPUs (Intel Xeon).", "Together these used 7.7 vCPU-minutes."]}}